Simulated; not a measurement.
{"formula": "BaAl4O7", "space_group": "Pnma", "property": "Bader charges", "method": {"name": "r²SCAN, with Bader's analysis of the density", "program": "our DFT code", "known_error": "In our tests on over 100 crystals, our DFT code's and VASP's mean charges of an element differed by 0.01 e in the median, and by about 0.3 e at most, in perchlorates, where our DFT code's match a calculation with all the electrons."}, "notes": ["Sites are numbered by element in the order of the structure's list, and are given only where an element's atoms differ by 0.05 e or more.", "A Bader charge is not an oxidation state: in a salt it's usually smaller, and in an alloy it also counts how the atoms share the space.", "Our own script averages the atoms' charges, and gives any maximum of the density on a bond between two like atoms of a non-metal or metalloid to those atoms.", "The remaining notes are on the crystal's structure and ground state.", "The gap in r²SCAN is typically 20 to 30% too narrow, by our tests."], "caution": "The crystal's structure or ground state is in some doubt; see the notes after the results.", "structure": {"cell": {"a": 10.263, "b": 12.891, "c": 4.898}, "sites": [["Ba", "4c", 0.1663, 0.25, 0.2266], ["Al", "8d", 0.0922, 0.6319, 0.2937], ["Al", "8d", 0.1569, 0.0016, 0.7997], ["O", "4c", 0.3384, 0.25, 0.7082], ["O", "8d", 0.0693, 0.1162, 0.8025], ["O", "8d", 0.1097, 0.6134, 0.6454], ["O", "8d", 0.1899, 0.5312, 0.1453]], "relaxed_in": "r²SCAN", "starting_structure": "a calculated one from the Materials Project"}, "values": {"mean_charges_e": {"Ba": 1.69, "Al": 2.56, "O": -1.71}, "charges_of_unlike_sites_e": {"O1": -1.69, "O2": -1.69, "O3": -1.69, "O4": -1.74}, "mean_basin_volumes_Å3": {"Ba": 26.7, "Al": 3.5, "O": 17.3}}, "ground_state": {"method": "r²SCAN", "program": "our DFT code", "energy_above_hull_meV_per_atom": 40, "magnetic_order": "none"}, "notes_on_the_results": {"notes": ["The remaining notes are on the crystal's structure and ground state.", "The crystal's relaxation began in space group Pmc2_1 with 48 atoms in the primitive cell, and ended within 0.03 Å of the higher symmetry of space group Pnma.", "Another structure of this formula, one built by analogy with a form of SrAl₄O₇, in space group C2/c, lies 23 meV per atom below the crystal."]}, "run_times": {"this_property": ["Our DFT code, r²SCAN single point with Bader charges (48 atoms, 72 k-points): 12 s on 16 vCPUs (AMD EPYC)."]}}